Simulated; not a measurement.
{"material": "amorphous Al₄₅Si₃₀Y₂₅ oxynitride with 12% N", "nominal_atomic_percent": {"Al": 17.6, "N": 7.31, "O": 53.58, "Si": 11.73, "Y": 9.78}, "how_its_cells_were_made": "The learned potential PET-MAD-S 1.6 cooled 6 melts of about 100 atoms (starting temperature 3700 to 4500 K) at 81 to 99 K/ps, with its pressure corrected to DFT's, to 45% of their starting temperature, and then to 300 K in a few ps. VASP, in r²SCAN+rVV10 without spin, then relaxed each glass's atoms and volume at 0 K. Springs kept the hot anions from pairing. So fast a quench leaves more disorder than a real glass has, and the composition may really crystallise or unmix.", "cell": "Number 3 of 6. One cell's values scatter about the glass's.", "atoms_in_the_cell": {"Al": 18, "N": 8, "O": 54, "Si": 12, "Y": 10}, "structure": {"method": "A learned potential's quench, last relaxed in r²SCAN+rVV10 by our DFT code.", "cubic_cell_side_angstrom": 10.841, "positions_angstrom": {"Al": [[10.37, 5.25, 0.51], [4.83, 6.69, 0.98], [8.69, 4.7, 2.61], [1.67, 3.82, 4.19], [2.4, 5.27, 1.41], [9.26, 7.8, 2.26], [5.77, 6.59, 7.11], [1.22, 2.97, 10.36], [6.88, 8.45, 0.46], [7.71, 7.67, 5.35], [9.97, 5.41, 5.57], [2.08, 5.6, 9.32], [0.98, 0.01, 0.1], [5.67, 0.31, 10.59], [7.73, 2.26, 1.29], [10.64, 2.3, 2.15], [0.46, 1.19, 4.93], [4.37, 2.78, 5.63]], "N": [[7.25, 4.01, 1.72], [8.52, 8.26, 3.81], [4.03, 5.06, 0.58], [1.92, 9.58, 0.98], [3.29, 4.72, 8.32], [7.17, 0.06, 3.83], [2.98, 2.44, 10.1], [1.25, 4.78, 0.03]], "O": [[1.72, 10.79, 5.26], [4.86, 6.56, 2.75], [0.7, 5.02, 4.99], [1.65, 0.36, 9.34], [9.96, 7.16, 6.15], [7.74, 3.26, 8.27], [0.62, 1.67, 0.71], [9.48, 4.53, 7.01], [8.38, 2.37, 10.51], [6.21, 8.56, 4.77], [5.65, 3.15, 4.47], [6.49, 9.61, 10.09], [8.69, 8.47, 0.61], [0.22, 1.99, 6.38], [5.37, 3.46, 9.81], [6.38, 1.14, 9.17], [3.84, 9.6, 2.99], [6.45, 6.76, 0.22], [5.25, 3.2, 7.09], [0.02, 2.96, 9.0], [9.01, 1.63, 2.48], [10.15, 3.92, 1.77], [10.7, 9.48, 7.02], [0.17, 7.57, 0.1], [6.49, 8.97, 2.07], [2.93, 1.27, 7.37], [2.91, 3.68, 5.4], [2.13, 6.95, 1.78], [2.34, 7.29, 9.0], [0.7, 5.41, 8.15], [2.01, 7.62, 5.1], [4.23, 8.3, 0.47], [8.8, 4.96, 4.33], [4.31, 0.04, 0.91], [9.4, 8.01, 8.87], [0.07, 8.39, 2.54], [10.37, 10.1, 10.28], [4.25, 0.03, 9.25], [10.01, 0.15, 4.33], [9.47, 5.06, 9.78], [5.98, 5.36, 8.35], [4.39, 6.42, 6.05], [8.4, 2.15, 5.06], [6.57, 1.0, 1.13], [2.57, 4.35, 2.83], [8.14, 8.8, 6.74], [0.8, 2.33, 3.61], [4.12, 1.07, 5.11], [5.69, 8.13, 7.93], [8.58, 0.66, 8.25], [7.16, 6.2, 6.09], [9.32, 6.15, 1.69], [4.52, 2.66, 1.54], [3.75, 9.67, 6.64]], "Si": [[10.28, 4.43, 8.43], [7.12, 9.25, 3.54], [9.88, 8.58, 10.31], [8.57, 0.95, 4.02], [9.61, 8.33, 7.28], [3.59, 9.53, 1.38], [4.16, 3.39, 0.12], [4.82, 4.18, 8.35], [1.16, 8.12, 1.35], [3.08, 1.13, 9.02], [7.82, 1.88, 9.06], [3.13, 0.2, 6.1]], "Y": [[4.08, 7.87, 4.4], [7.24, 4.76, 10.22], [5.16, 0.83, 2.88], [7.42, 3.76, 6.07], [3.78, 8.7, 8.77], [2.37, 5.7, 6.45], [6.69, 10.07, 7.92], [5.15, 4.39, 2.79], [0.38, 8.86, 4.82], [10.72, 0.77, 7.94]]}}, "density": {"method": "The volume that VASP's r²SCAN+rVV10 gave after the learned potential's quench.", "known_error": "It was 4% from the measured density (root mean square) in 45 oxide glasses and dense films.", "g_per_cm3": 3.5}, "thermal_conductivity": {"method": "Calculated by the harmonic theory of Allen and Feldman, in r²SCAN+rVV10 without spin, by our plane-wave PAW DFT code. That relaxed the cell's atoms again at its volume, to 0.003 eV/Å, and found its force constants by perturbation theory, at 500 eV and Γ. They were interpolated to 4×4×4 wavevectors, with the long-ranged forces of the Born charges. A mode's diffusivity sums its couplings to the others by the heat flux, and we gave that sum's delta function a Gaussian's standard deviation of 1.4 meV, which is four spacings of the lower half of the modes. The modes have Bose–Einstein statistics, and the structure is frozen at every temperature. Anharmonicity, the long free paths of sound waves, any electrons' heat and a film's interfaces are left out.", "known_error": "It usually reads low, and it failed its check on films. For about 55 bulk oxide glasses at room temperature, it gave a median 0.8 of the measured value, and 0.65 to 1.1 for eight in ten. About a quarter of those were measured as diffusivities, which we multiplied by our own heat capacities. For 19 oxide and nitride films the median was 0.8 too, but that range was 0.5 to 1.6, and it predicted the changes between one laboratory's films no better than assuming none. In–Zn and In–Ga–Zn oxides read 0.45 to 0.75, and no oxide of Hf or Zr could be checked. Other temperatures are nearly unchecked, and the cold values can be much lower still, as Si₃N₄'s was at 100 K.", "at_300_k_w_per_m_k": 0.963, "along_x_y_and_z_at_300_k_w_per_m_k": [0.967, 0.931, 0.989], "by_temperature_w_per_m_k": {"100 K": 0.446, "150 K": 0.643, "200 K": 0.785, "250 K": 0.887, "300 K": 0.963, "400 K": 1.06, "500 K": 1.12, "600 K": 1.16}}, "dielectric_response": {"method": "Perturbation theory in r²SCAN+rVV10 by our DFT code, on a shifted 2×2×2 mesh, with the ions' part from the harmonic modes at Γ. One soft mode can dominate that part in a cell.", "known_error": "These weren't themselves checked against measurements. In 356 oxide cells both constants were a median 2% above those of a method in VASP, whose static constant erred by about 25% against measured oxides. That one was 1.6 to 1.8 times too high for five of nine films with much La or Zr, and only 0.4 to 0.6 of the four highest measured constants, those of Nb₂O₅, SrTa₂O₆, LaLuO₃ and a bismuth borate.", "electronic_dielectric_constant": 3.11, "static_dielectric_constant": 9.61, "mean_born_charges_e": {"Al": 2.69, "N": -2.24, "O": -1.95, "Si": 3.18, "Y": 3.65}}, "run_times": ["r²SCAN+rVV10 relaxation, perturbation theory with a field and Allen–Feldman sums in our DFT code (102 atoms): 430 s on 16 vCPUs (AMD EPYC)."]}